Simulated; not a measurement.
{"formula": "Ir5ZnAl4", "space_group": "P4/mmm", "property": "plasma frequency and Fermi velocity", "method": {"name": "r²SCAN", "program": "The DFT code and BoltzTraP2 26.3.1", "known_error": "In our tests on 28 metals, its plasma frequencies missed the measured ones by 13% in the median and were mostly too high, most of all in the magnets Fe and FeSn, at 1.7 and 2.6 times the measured."}, "notes": ["BoltzTraP2 interpolated the bands from 387 irreducible k-points. The sums over the Fermi surface are at 300 K, without spin–orbit coupling. The plasma frequency is Drude's, unscreened. All electrons are taken to have one mean free path λ, which isn't calculated. Correlations that make electrons heavier are left out."], "values": {"plasma_frequency_eV": 4.92, "rms_fermi_velocity_1e5_m_per_s": 10.3, "resistivity_times_mean_free_path_1e-16_ohm_m2": 21.5, "lowest_plasma_frequency_eV": 4.54, "highest_plasma_frequency_eV": 5.1, "resistivity_times_mean_free_path_along_best_axis_1e-16_ohm_m2": 19.7, "resistivity_times_mean_free_path_along_worst_axis_1e-16_ohm_m2": 26.5}, "structure": {"cell": {"a": 2.991, "c": 14.986}, "sites": [["Ir", "1a", 0, 0, 0], ["Ir", "2g", 0, 0, 0.1988], ["Ir", "2g", 0, 0, 0.3966], ["Zn", "1d", 0.5, 0.5, 0.5], ["Al", "2h", 0.5, 0.5, 0.1008], ["Al", "2h", 0.5, 0.5, 0.3029]], "relaxed_in": "r²SCAN", "starting_structure": "a calculated one from the Alexandria database"}, "ground_state": {"method": "r²SCAN", "program": "dft", "energy_above_hull_meV_per_atom": 6, "magnetic_order": "none"}, "notes_on_the_results": {"notes": ["The plasma frequency is 5.10 eV in the ab plane and 4.54 along c, with a root mean square of 4.92. On their own k-mesh, these sums have 0.12 states per eV and atom at the Fermi level.", "The resistivity times λ is 19.7 × 10⁻¹⁶ Ω m² in the ab plane and 26.5 along c, with a harmonic mean of 21.5."]}, "run_times": {"this_property": ["r²SCAN single point with band energies (10 atoms, 324 k-points, bands at 70 k-points): 12 s on 4 vCPUs (AMD EPYC).", "r²SCAN single point with band energies, 4 runs (10 atoms, 324 k-points): from 8 s (bands at 156 k-points) to 12 s (bands at 320 k-points) on 16 vCPUs (AMD EPYC), summing to 39 s.", "BoltzTraP2, band interpolation and Boltzmann transport, 3 runs (10 atoms, 10 bands): from 15 s (387 irreducible k-points) to 17 s (156 irreducible k-points) on 4 vCPUs (AMD EPYC), summing to 48 s.", "Together these used 14 vCPU-minutes."]}}